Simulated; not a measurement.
{"formula": "SrPd2Bi", "space_group": "R-3m", "property": "orbital make-up of the electronic states", "method": {"name": "r²SCAN+rVV10, with Löwdin's projections of the states", "program": "our DFT code", "known_error": "In our tests on 61 crystals, our DFT code and VASP agreed within 0.05 eV on a centre and 1 point on a share nine times in ten, but another choice of orbitals often changes a share by 10 to 60% of itself, and typically moves a centre by 0.1 eV, or by 0.3 for an early metal's d and 0.7 for a metal's p."}, "notes": ["Our DFT code projects the states on free atoms' orbitals, made orthogonal by Löwdin's method, and our own script averages over energy, so counts and shares are approximate.", "A shell's centre is the mean energy of the middle 80% of its filled states, over all its element's atoms, and its marks are the means around their 10% and 90% points. Its count includes its share of the bonds, so a formally empty shell has one too.", "Energies are from the Fermi level, and states are counted down to −12 eV, or −17 for Bi 6s and Bi 6p. A shell may have gaps between its marks, so its centre is a mean and needn't be a level. Weight in a distant band can pull a mark far out, and the centre too.", "Densities of states are of both spins, and are converged to about 5%, except beside narrow peaks and in dips. Those at the Fermi level are averaged over about 0.1 eV, so beside a steep edge they take in its tail.", "The rest of the states lies in shells that aren't named, such as most elements' outer s, or in no orbital, as between the atoms. Most metals' empty p shells aren't projected on, so their neighbours' counts and shares take in part of that weight.", "The empty d shell of Sr is projected on for the shares, and not for the counts.", "The d shell of Sr is wide enough to take in part of the neighbours' states, so its weight at the Fermi level can be too high.", "These states are calculated without spin–orbit coupling, which would split Bi 6p."], "caution": "The crystal's structure or ground state is in some doubt; see the notes after the results.", "structure": {"cell": {"a": 4.718, "c": 15.21}, "sites": [["Sr", "3a", 0, 0, 0], ["Pd", "6c", 0, 0, 0.2008], ["Bi", "3b", 0, 0, 0.5]], "relaxed_in": "r²SCAN+rVV10", "starting_structure": "a calculated one from the Alexandria database"}, "values": {"filled_shells": {"Pd 4d": {"electrons_per_atom": 9.5, "centre_eV": -2.78, "lower_mark_eV": -4.3, "upper_mark_eV": -1.6}, "Bi 6s": {"electrons_per_atom": 1.7, "centre_eV": -11.47, "lower_mark_eV": -11.8, "upper_mark_eV": -6.7}, "Bi 6p": {"electrons_per_atom": 3.8, "centre_eV": -3.06, "lower_mark_eV": -5.2, "upper_mark_eV": -0.4}}, "states_at_the_fermi_level_per_eV_per_atom": 0.53, "mean_states_per_eV_per_atom_in_ranges_from_the_fermi_level": {"−1.5 to 0 eV": 0.5, "−0.3 to 0 eV": 0.59, "0 to 0.3 eV": 0.4, "0 to 1.5 eV": 0.34}, "shares_at_the_fermi_level_percent": {"Pd 4d": 38, "Bi 6p": 34, "Sr 4d": 14, "Bi 6s": 3, "the rest": 11}, "states_at_the_fermi_level_per_eV_per_atom_of_its_element": {"Sr 4d": 0.3, "Pd 4d": 0.41, "Bi 6s": 0.064, "Bi 6p": 0.73}}, "ground_state": {"method": "r²SCAN+rVV10", "program": "our DFT code", "energy_above_hull_meV_per_atom": 73, "magnetic_order": "none"}, "notes_on_the_results": {"notes": ["Within 1.5 eV of the Fermi level the density of states, per eV and atom and averaged over about 0.1 eV, is highest (0.62) at −0.40 eV. Within 1.5 eV of the Fermi level it is lowest (0.17) at +0.45 eV.", "The remaining notes are on the crystal's structure and ground state.", "The crystal lies 73 meV per atom above another structure of this formula, one built by analogy with a form of SrPd₂Ge, in space group Pna2_1."]}, "run_times": {"this_property": ["Our DFT code, r²SCAN+rVV10 single point with density of states, 2 runs (4 atoms, 9×9×9 k-mesh, 17×17×17 k-mesh for the density of states): 16 to 22 s each on 16 vCPUs (Intel Xeon).", "Of these, the runs added for the analysis of the shells (methods run: r²SCAN+rVV10) used 4.3 vCPU-minutes.", "Of these, the runs added for the analysis of the Fermi level (methods run: r²SCAN+rVV10) used 5.9 vCPU-minutes.", "A calculation may also rest on runs that weren't added for it."]}}